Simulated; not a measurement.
{"formula": "Ba6As3Se", "space_group": "P2_1/c", "property": "band gap", "method": {"name": "HSE06, without phonons or spin–orbit coupling", "program": "dft", "known_error": "In our tests HSE06 left no gap in two magnets that are measured to have one of about 1 eV or more."}, "notes": ["The calculation keeps the crystal's symmetry, so it could miss a gap that needs orbitals or charges to order, or atoms to pair."], "caution": "The crystal's structure or ground state is in some doubt; see the notes after the results.", "values": {"band_gap_eV": 0.0}, "structure": {"cell": {"a": 7.858, "b": 8.751, "c": 14.003, "beta": 123.16}, "sites": [["Ba", "4e", 0.0884, 0.0664, 0.2484], ["Ba", "4e", 0.2607, 0.6903, 0.0829], ["Ba", "4e", 0.4015, 0.1833, 0.081], ["As", "2a", 0, 0, 0], ["As", "4e", 0.3003, 0.0995, 0.7511], ["Se", "2d", 0.5, 0, 0.5]], "relaxed_in": "r²SCAN+rVV10", "starting_structure": "a calculated one from the Alexandria database"}, "ground_state": {"method": "r²SCAN+rVV10", "program": "dft", "energy_above_hull_meV_per_atom": 106, "band_gap_eV": 0.0, "magnetic_order": "ferromagnetic", "kind_of_order_is_decided_in_this_method": false}, "notes_on_the_results": {"notes": ["Neither spin has a gap at the Fermi level in HSE06.", "The remaining notes are on the crystal's structure and ground state.", "The magnetic order is undecided, since a rougher run with opposed spins, which are slight within the atomic spheres, ended near or below parallel spins and wasn't followed up. DFT often gives a metal weak moments that the real one lacks, so this one's may not be real."]}, "run_times": {"this_property": ["HSE06 single point with band energies (20 atoms, 12 k-points, bands at 10 k-points, spin-polarised): 2.4 min on 32 vCPUs (Intel Xeon)."]}}